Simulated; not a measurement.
{"formula": "FrGaSeS", "space_group": "P-1", "property": "spin–orbit splittings at the band edges", "method": {"name": "r²SCAN with spin–orbit coupling", "program": "dft", "known_error": "In our tests on 11 semiconductors with no atom heavier than tellurium, r²SCAN's split-off energies were typically 5% under the measured ones (in Carrier and Wei, arXiv:cond-mat/0403409), while its gaps are usually too narrow, and its spin splittings have had only one test against measurement (Sakano et al., arXiv:1205.3005)."}, "notes": ["The bands, and so the gap, were made self-consistent with spin–orbit coupling, with no atom moved.", "The crystal has an inversion, which with time reversal keeps every level twofold, so no band's spins are split.", "Coordinates of k are in the reciprocal axes of the conventional cell.", "The remaining notes are on the crystal's structure and ground state.", "Nearly all the compounds of Fr from which the hull is built are copies of like elements' compounds, so a missing competing phase is likelier than usual.", "The gap in r²SCAN+rVV10 is typically 20 to 30% too narrow, by our tests."], "structure": {"cell": {"a": 6.047, "b": 7.338, "c": 7.382, "alpha": 118.55, "beta": 105.81, "gamma": 98.01}, "sites": [["Fr", "2i", 0.2294, 0.1638, 0.371], ["Ga", "2i", 0.2447, 0.5011, 0.9971], ["Se", "2i", 0.4329, 0.2216, 0.9502], ["S", "2i", 0.1176, 0.6095, 0.2873]], "relaxed_in": "r²SCAN+rVV10", "starting_structure": "a guess, made by putting other elements into another crystal's structure, with its cell estimated from like compounds, by learned potentials and a fit to DFT's volumes"}, "values": {"r²SCAN_gap_without_the_coupling_eV": 3.13, "r²SCAN_gap_with_the_coupling_eV": 3.1, "valence_top_at": "near k = (0.06, 0.04, 0.02)", "conduction_bottom_at": "near k = (0.37, −0.08, 0.38)", "valence_spin_splitting_meV": 0, "valence_spin_splitting_coefficient_α_eV_Å": 0, "conduction_spin_splitting_meV": 0, "conduction_spin_splitting_coefficient_α_eV_Å": 0}, "ground_state": {"method": "r²SCAN+rVV10", "program": "dft", "energy_above_hull_meV_per_atom": 0, "magnetic_order": "none"}, "notes_on_the_results": {"notes": ["Without the coupling, neither edge is a threefold level that lies clear of the other bands, so no split-off energy is given."]}, "run_times": {"this_property": ["r²SCAN single point, 2 runs (8 atoms): 18 s (36 k-points) and 41 s (150 k-points) on 4 vCPUs (Intel Xeon).", "r²SCAN single point with band energies (8 atoms, 36 k-points, bands at 155 k-points): 22 s on 16 vCPUs (Intel Xeon).", "r²SCAN single point with band energies, 2 runs (8 atoms, 36 k-points): 34 s (bands at 60 k-points) and 35 s (bands at 51 k-points) on 4 vCPUs (Intel Xeon).", "r²SCAN+SOC single point with band energies (8 atoms, 36 k-points, with a search for the band edges over many further k-points): 5.0 min on 16 vCPUs (Intel Xeon).", "Together these used 94 vCPU-minutes."]}}